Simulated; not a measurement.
{"formula": "KNpF6", "space_group": "R-3m", "property": "magnetic ordering temperature, exchange couplings and magnons", "method": {"name": "r²SCAN+U (U = 1 eV on Np) fit to collinear orders' energies, with a classical Monte Carlo", "program": "The DFT code and UppASD 6.0.2", "known_error": "Our tests had too few crystals with such spins to give its error."}, "notes": ["These values belong to the calculated collinear order, which may well not be the real one, and another order would have others.", "The couplings are from the energies of collinear orders, with the relaxed crystal held. 10 runs were made, in cells of up to 32 atoms. The k-meshes have 12 to 25 points.", "The remaining notes are on the crystal's structure and ground state.", "The ground state's moments on neptunium are the spins alone, without the orbital moments that spin–orbit coupling brings. The real moments on neptunium, and their order, may be quite different, or they may vanish.", "An order of f orbitals can distort a crystal far more here than it really does.", "With spin–orbit coupling a gap in r²SCAN+U is usually too narrow, so it needn't be nearer the real one than the gap without.", "r²SCAN+U can choose the wrong magnetic order, or give one to a crystal that really has none."], "caution": "Some of these results are doubtful; see the notes after them.", "values": {"curie_temperature_K": null}, "structure": {"cell": {"a": 6.555, "c": 16.838}, "sites": [["K", "3a", 0, 0, 0], ["Np", "3b", 0, 0, 0.5], ["F", "18h", 0.1467, 0.8533, 0.573]], "relaxed_in": "r²SCAN+U (U = 1 eV on Np)", "starting_structure": "a calculated one, made by putting other elements into a structure from the Materials Project or the Crystallography Open Database and relaxing it with the learned potential PET-OMat"}, "ground_state": {"method": "r²SCAN+U", "program": "dft", "energy_above_hull_meV_per_atom": 8, "magnetic_order": "ferromagnetic", "kind_of_order_is_decided_in_this_method": false}, "notes_on_the_results": {"notes": ["The fit is too poor for any of the figures below to be given as a value. Such a misfit comes from couplings of more than two spins, from orbitals that are filled differently in different orders, or from longer couplings than could be fitted.", "They are fitted to E = −Σ J e·e over pairs of unit vectors, so a positive J favours parallel spins. There are 2 couplings, out to 6.8 Å, which take in those of longer bonds. Of the couplings, 1 is too small to tell from none, and taken as none. The fit misses the energies by 0.00 meV per spin, where those energies span 0.01 meV per spin. The spins are Np 2.0 μB, by the orders' net moments. Spin–orbit coupling is left out, and the functional describes the f moments of Np badly, so what follows may be far from the truth.", "No coupling reaches 0.01 meV, so its spins are as good as free, and there are no values.", "The remaining notes are on the crystal's structure and ground state.", "The crystal's relaxation began in space group Fm-3m with 8 atoms in the primitive cell, and didn't keep that symmetry.", "The magnetic order is undecided, since the lowest states are too close to rank with confidence."]}, "run_times": {"this_property": ["r²SCAN+U single point, 6 runs (16 atoms, spin-polarised): from 25 s (25 k-points) to 48 s (24 k-points) on 4 vCPUs (Intel Xeon), summing to 3.5 min.", "r²SCAN+U single point, 4 runs (32 atoms, 12 k-points, spin-polarised): 23 to 63 s each on 16 vCPUs, summing to 2.5 min.", "Together these used 53 vCPU-minutes."]}}